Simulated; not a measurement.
{"formula": "CsY(SeO4)2", "space_group": "P-3m1", "property": "point defect", "of": {"defect": "interstitial H"}, "method": {"name": "r²SCAN supercell at one k-point, searched from several starting structures in PBEsol, corrected for its size, and set against HSE06's band edges", "program": "VASP 6.6.1, with our DFT code for the band edges and the permittivity, and pydefect 0.10.1 for the correction"}, "notes": ["Charges from +1 to −1 were calculated, in a supercell of 48 atoms whose images lie 10.3 Å apart. There, at one mean-value k-point, away from Γ, VASP relaxed twelve defect structures with PBEsol, and then, with r²SCAN, the best at each charge that the defect held. A relaxation stops, often at its first step in the second functional, once it is predicted to gain under 4 meV more in the first or 8 meV in the second, and that gain is counted. One that runs out of steps may have up to 50 meV left. The size correction (after Kumagai and Oba) uses a static permittivity of 5.4 to 6.9 by axis.", "Only its likeliest places were calculated, so a lower one may have been missed. Only the nearest neighbours are listed, so longer bonds may be left out.", "The remaining notes are on the crystal's structure and ground state.", "The gap in r²SCAN is typically 20 to 30% too narrow, by our tests."], "caution": "Some of these results are doubtful; see the notes after them.", "structure": {"cell": {"a": 5.701, "c": 8.629}, "sites": [["Cs", "1a", 0, 0, 0], ["Y", "1b", 0, 0, 0.5], ["Se", "2d", "1/3", "2/3", 0.2735], ["O", "2d", "1/3", "2/3", 0.0866], ["O", "6i", 0.1773, 0.8227, 0.3408]], "relaxed_in": "r²SCAN", "starting_structure": "a calculated one from the Open Quantum Materials Database"}, "values": {"stable_charges": null, "transition_levels": null, "formation_energy_with_fermi_level_at_valence_band_top_eV": null, "formation_energy_with_fermi_level_in_mid_gap_eV": null}, "ground_state": {"method": "r²SCAN", "program": "our DFT code", "energy_above_hull_meV_per_atom": 9, "magnetic_order": "none"}, "notes_on_the_results": {"notes": ["The band edges are HSE06's, by our DFT code, 6.2 eV apart. Aligned by the mean electrostatic potential, HSE06's valence-band top lies 0.85 eV below r²SCAN's, and its conduction-band bottom 0.44 eV above r²SCAN's, whose gap is 4.86 eV with the supercell's settings. Unless it is said below, a deep level stays put while those edges move, so its depth changes by that edge's shift.", "The defect's levels aren't settled, since at a charge of +1 and −1 the whole cell rearranged. Started from the same rearrangement, the perfect supercell falls by 0.10 eV in PBEsol, so at the search's rough settings the crystal itself isn't stable.", "The study goes on without counting those runs of the defect, so none of the numbers below is settled. As the Fermi level rises through the gap, the defect's charge goes from +1 to 0, then −1. (+1/0) lies 3.35 eV above the valence-band top and 2.81 eV below the conduction-band bottom. (0/−1) lies 5.46 eV above the valence-band top and 0.70 eV below the conduction-band bottom.", "At a charge of +1, it has 1 O at 1.00 Å. At a charge of 0, with one unpaired electron and 70% of the atoms' spin on two O, it has 1 O at 0.99 Å, and one O atom has moved 0.9 Å away from it. At a charge of −1, it has 1 Se at 1.53 Å.", "Formation energy, not settled: 1.30 eV with the Fermi level in mid-gap (−1.78 eV at the valence-band top and 0.88 eV at the conduction-band bottom), with a chemical potential, counted from the element at 0 K, of −1.36 eV for H, in equilibrium with solid Cs₂SeO₄ from the Materials Project, solid H₂O from the Materials Project and solid Y₂(SeO₃)₃ (structure by analogy). By these energies the crystal can't form from O₂ at 1000 K and 1 bar (−1.10 eV for O), so the growth that needs the least of that gas is taken, whether or not it is the best. Steam and other gaseous compounds are counted only as solids at 0 K, so in a crystal that hydrogen reduces easily the true energy is higher. Where the energy is below zero, the defect would form until it had moved the Fermi level. From H₂ gas at 1000 K and 1 bar, whatever else that would form, H⁺ costs −2.43 eV with the Fermi level at the valence-band top.", "At a charge of 0 the defect can capture a hole from the valence-band top, which frees 3.35 eV. Its luminescence isn't settled, since its levels aren't, so these numbers are only for information. The atoms then move, by 8.1 amu^½ Å in mass-weighted distance, and give 2.51 eV to phonons, so the emission peaks at 0.84 eV. Of that relaxation, 0.40 eV is the correction for the cell's size, mostly for the ions' polarisation beyond it. The motion and its forces are only those within the cell. By the forces that set off that motion, the phonons' mean energy is 42 meV, and so the Huang–Rhys factor is 60. That makes the band 0.77 eV wide at half its height in the cold, and 0.93 eV at 300 K. The two states' parabolas cross 0.07 eV up, which is the classical barrier to capture without light. Any error in HSE06's gap passes into these energies.", "At a charge of +1, 0 and −1 at least one starting structure didn't settle, or rearranged the whole cell, and is left out.", "These further numbers aren't settled. States at a charge of +1 and −1 aren't counted, since the whole cell rearranged. If they are counted, then by r²SCAN's own states, at +1, 0 and −1, (+1/−1) lies 2.61 eV below the conduction-band bottom. A rearranged cell's energy may include the 0.10 eV that the perfect supercell gains too. The formation energy in mid-gap is then 1.10 eV, under the conditions of growth that favour the defect most. From H₂ gas at 1000 K and 1 bar, the state at a charge of +1 in which the whole cell rearranged costs −2.63 eV with the Fermi level at the valence-band top.", "The remaining notes are on the crystal's structure and ground state.", "The crystal lies 9 meV per atom above another structure of this formula, one from Alexandria in space group P-3."], "on_the_method": {"known_error": "This sort of defect wasn't checked systematically, but donors' levels deeper than 0.1 eV were 0.4 eV from measured ones on average, and anion vacancies' 0.6 eV; formation energies were 0.5 eV off for Schottky and Frenkel pairs, nearly all in halides, and a like calculation of neutral oxygen vacancies was 0.8 eV off."}}, "run_times": {"this_property": ["Our DFT code, r²SCAN single point (12 atoms, 48 k-points): 8 s on 4 vCPUs (Intel Xeon).", "Our DFT code, HSE06 single point with band energies (12 atoms, 36 k-points, bands at 2 k-points): 37 s on 16 vCPUs (Intel Xeon).", "Our DFT code, r²SCAN single point with band energies (12 atoms, 100 k-points, bands at 4 k-points): 11 s on 4 vCPUs (Intel Xeon).", "Our DFT code, r²SCAN DFPT Γ-point phonons, permittivity and Born charges with their ground state (12 atoms, 48 k-points, further k-points of its own for the field's response): 26 s on 16 vCPUs (Intel Xeon).", "pydefect, finite-size charge corrections, 16 runs: 2 to 3 s each on 4 vCPUs, summing to 36 s.", "Its runs, timed or not, include those on the perfect crystal, and any on an element, but not those behind its hull of competing phases."]}}